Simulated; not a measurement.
{"formula": "Sc6WO12", "space_group": "R-3", "property": "refractive index and optical absorption", "method": {"name": "r²SCAN by independent particles, moved to HSE06's gap, without excitons, local fields, phonons or spin–orbit coupling", "program": "dft", "known_error": "In our tests on 54 crystals with direct gaps over 1.2 eV, it missed the refractive index measured below the gap by 3% on average, while Abbe numbers were about a quarter too high, and absorption near the edge was often only half the measured."}, "notes": ["If p, d or f levels of W form a band edge, spin–orbit coupling mixes them, which can brighten a weak or forbidden transition, though not one that parity forbids.", "The onsets share the error of HSE06's gap. In our tests on 35 oxides of early transition metals to which it gave over 4 eV, HSE06's gap was always wider than the measured one, mostly an edge of absorption, by 1.0 eV on average.", "Coordinates of k are in the reciprocal axes of the conventional cell.", "The remaining notes are on the crystal's structure and ground state.", "In a wide-gap oxide of Ti, V, Nb, Ta, Mo or W, the gap in r²SCAN is typically 0 to 15% below the measured edge of absorption, by our tests."], "caution": "Some of these results are doubtful; see the notes after them.", "structure": {"cell": {"a": 9.242, "c": 8.728}, "sites": [["Sc", "18f", 0.0331, 0.2498, 0.639], ["W", "3a", 0, 0, 0], ["O", "18f", 0.0243, 0.1847, 0.8796], ["O", "18f", 0.0242, 0.2169, 0.3945]], "relaxed_in": "r²SCAN", "starting_structure": "a calculated one from the Materials Cloud three-dimensional crystals database, as copied in the data set Massive Atomic Diversity"}, "values": {"refractive_index_at_long_wavelengths": 2.12, "electronic_permittivity": 4.51, "refractive_index_at_589_nm": 2.18, "refractive_index_at_589_nm_by_polarisation": {"across c": 2.19, "along c": 2.15}, "birefringence_at_long_wavelengths": 0.037, "birefringence_at_589_nm": 0.038, "abbe_number": 29, "onset_of_direct_absorption_at_1_per_μm_eV": 4.84, "onset_above_band_gap_eV": 0.15, "onset_of_direct_absorption_at_10_per_μm_eV": 5.0, "direct_absorption_at_589_nm_per_μm": 0, "efficiency_of_an_ideal_solar_cell_0.5_μm_thick_by_direct_absorption_percent": 0.0}, "ground_state": {"method": "r²SCAN", "program": "dft", "energy_above_hull_meV_per_atom": 0, "magnetic_order": "none"}, "notes_on_the_results": {"notes": ["Every transition is moved up by 1.08 eV, which makes the least direct gap 4.84 eV, as in HSE06. The band gap in HSE06 is 4.68 eV, and without phonons nothing is absorbed between the two.", "The transition across r²SCAN's least direct gap, at a point near k = (0.33, 0.5, 0.05), is weak: its Kane energy 2|p|²/m is 0.11 eV, as a mean over polarisations (0.02 across c and 0.29 along c). The first transition at that point whose mean Kane energy is 1 eV or more lies 2.94 eV higher.", "The polarisations' onsets lie close together: their spread, from where one reaches 1 per μm to where all do, is 0.04 eV.", "Up to 12 eV, the mean ε₂, smoothed, has peaks of 5.0 at 5.6 eV, 6.3 at 7.9 eV and 7.4 at 9.9 eV.", "Spin–orbit coupling, which is left out, narrows the least direct gap by 0.16 eV, and may move the onsets by as much."]}, "run_times": {"this_property": ["HSE06 single point with band energies (19 atoms, 3×3×3 k-mesh, bands at 6 k-points): 1.7 min on 16 vCPUs (Intel Xeon).", "r²SCAN single point with independent-particle optics, 2 runs (19 atoms, 100 k-points): 23 s (1 k-point for the optics, 66 empty bands) and 7.0 min (86 empty bands) on 4 vCPUs (AMD EPYC).", "Together these used 57 vCPU-minutes."]}}